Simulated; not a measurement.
{"material": "Re(0001) on Nb₂C(0001) (anti-CdI₂ structure)", "family": "metal films on conducting carbides and nitrides", "design": {"metal": "Re(0001)", "substrate": "Nb2C(0001)"}, "interface": "Re(0001) on Nb₂C(0001) (anti-CdI₂ structure)", "metal_structure": "hcp", "model": "A clean film on a clean face, at 0 K. It is strained to a common cell with at least six of its atoms to a layer, and never to a smaller one or a multiple of that, even where the two lattices match, so it usually meets the face at many different sites. The work of adhesion is the work to part them, or twice the metal's surface energy if that is less. The contact angle follows from it by the Young–Dupré equation.", "method": "r²SCAN+rVV10 with PAW at 450 eV, in the DFT code. The learned potential PET-MAD searched for the face's reconstruction and the film's placing, and DFT relaxed the lowest that it found, with the ceramic's lower half held and the film's outer layers rigid. There is no dipole correction. Each material's crystal and surface energy, and an insulator's band edges, were calculated once beforehand, and aren't among this design's timed runs.", "check_against_measurements": {"summary": "The work of adhesion was compared with published wetting, mostly read at second hand (Samsonov 1980, Xiao 1996, Nicholas 1998, Frage 2002, and others). Nearly all is of liquid drops, whose works were divided by 0.78, the median ratio of the liquids' measured tensions to the calculated surface energies. Only six pairs on these crystals were scored, too few for a verdict. Changes between Ag, Cu, Co and Ni on TiN were 0.89 J/m² off, against 1.68 for predicting none. The one change of substrate was 2.7 J/m² off, against a single doubtful angle for Co on ZrN, so the least change is supported only for a change of metal. On TiN and TiC, Ag, Cu, Co and Sn came out 0.5 to 1.2 J/m² too high. Pairs that reacted in the laboratory or were disputed were left out, though some are allowed here, such as Co on TiC. The angle was not scored, and the height is unchecked. Those six are all on the rock salt structure. Two that were found later, Cu on Mo₂C and Ag on Ti₂SnC, were missed by 0.1 and 0.2 J/m². The second was calculated to wet fully, so its value is just twice silver's surface energy. The other structures are unchecked, as are films of Sb, Bi and compounds.", "properties": {"work of adhesion": {"bar": "missed, with an error in a change of 1.30 J/m² where at most 0.45 was allowed, on 4 independent changes where 8 were needed", "least_change_taken_as_resolved": "1.5 J/m²"}}}, "work_of_adhesion_J_per_m2": 5.5, "work_to_part_J_per_m2": 5.5, "work_to_part_before_sides_relax_J_per_m2": 5.9, "work_to_part_by_PET_MAD_J_per_m2": 5.27, "given_back_as_sides_relax_J_per_m2": {"film": 0.28, "ceramic": 0.12}, "contact_angle_degrees": 44, "metal_surface_energy_J_per_m2": 3.21, "ceramic_surface_energy_mean_of_both_faces_J_per_m2": 2.88, "first_layer_above_highest_ceramic_atom_angstrom": 2.37, "first_layer_to_nearest_ceramic_atom": {"Re–Nb": {"least_angstrom": 2.61, "mean_angstrom": 2.72, "film_atoms": 9, "film_atoms_near_the_least": 9, "near_means_within_angstrom": 0.35}, "Re–C": {"least_angstrom": 3.7, "mean_angstrom": 3.82, "film_atoms": 9, "film_atoms_near_the_least": 9, "near_means_within_angstrom": 0.35}}, "in_the_top_angstrom_of_a_cell_of_the_bare_face": "1 Nb", "area_angstrom2": 59.3, "film_principal_strains": [0.0019, 0.0019], "angle_as_laid_between_film_shortest_in_plane_bond_and_face_shortest_repeat_degrees": 19.1, "k_mesh": [4, 4, 1], "crystals": ["Nb₂C is indexed in P-3m1, with a = 3.127 Å, c = 4.972 Å, as DFT relaxed it. It started from the Materials Project's entry mp-2318, which PET-MAD relaxed first."], "structure_relaxed_by_PET_MAD": {"cell_angstrom": [[-6.254, -5.416, 0.0], [1.563, -8.124, 0.0], [0.0, 0.0, 27.556]], "elements": ["Nb", "Nb", "Nb", "Nb", "Nb", "Nb", "Nb", "C", "C", "C", "C", "C", "C", "C", "Nb", "Nb", "Nb", "Nb", "Nb", "Nb", "Nb", "Nb", "Nb", "Nb", "Nb", "Nb", "Nb", "Nb", "C", "C", "C", "C", "C", "C", "C", "Nb", "Nb", "Nb", "Nb", "Nb", "Nb", "Nb", "Re", "Re", "Re", "Re", "Re", "Re", "Re", "Re", "Re", "Re", "Re", "Re", "Re", "Re", "Re", "Re", "Re", "Re", "Re", "Re", "Re", "Re", "Re", "Re", "Re", "Re", "Re", "Re", "Re", "Re", "Re", "Re", "Re", "Re", "Re", "Re"], "positions_angstrom": [[-1.564, -9.929, 5.5], [-3.127, -7.221, 5.5], [-0.0, -7.221, 5.5], [-1.564, -4.513, 5.5], [-4.69, -9.929, 5.5], [-0.0, -1.805, 5.5], [-4.69, -4.513, 5.5], [-3.127, -10.832, 6.696], [-4.69, -8.124, 6.696], [-1.563, -8.124, 6.696], [-3.127, -5.416, 6.696], [0.0, -5.416, 6.696], [-1.563, -2.708, 6.696], [-4.69, -13.54, 6.696], [-3.127, -9.027, 7.938], [-4.69, -6.319, 7.938], [-1.564, -6.319, 7.938], [-3.127, -3.611, 7.938], [0.0, -3.611, 7.938], [0.0, -9.027, 7.938], [-4.69, -11.735, 7.938], [-1.56, -9.918, 10.486], [-3.121, -7.22, 10.468], [-0.014, -7.202, 10.469], [-1.55, -4.49, 10.469], [-4.686, -9.931, 10.467], [-0.008, -1.79, 10.468], [-4.683, -4.495, 10.467], [-3.088, -10.86, 11.723], [-4.698, -8.109, 11.671], [-1.61, -8.127, 11.725], [-3.122, -5.418, 11.669], [0.001, -5.403, 11.728], [-1.548, -2.646, 11.73], [-6.244, -5.396, 11.673], [-3.229, -9.096, 12.96], [-4.685, -6.307, 12.922], [-1.585, -6.304, 12.978], [-3.005, -3.661, 12.962], [0.022, -3.577, 12.975], [-0.01, -8.878, 12.965], [-4.678, -11.742, 12.976], [-2.483, -8.59, 15.431], [-3.133, -5.936, 15.337], [-2.197, -11.33, 15.436], [-0.419, -6.909, 15.364], [-1.095, -4.232, 15.363], [0.036, -9.728, 15.451], [-4.693, -10.403, 15.358], [-5.162, -7.784, 15.328], [-4.168, -13.232, 15.325], [-1.55, -9.886, 17.624], [-2.065, -7.148, 17.602], [-2.602, -4.458, 17.577], [0.532, -8.098, 17.576], [0.016, -5.374, 17.58], [-0.48, -2.687, 17.607], [-3.662, -11.707, 17.602], [-4.138, -8.982, 17.574], [-4.676, -6.278, 17.55], [-2.59, -8.683, 19.831], [-3.111, -5.975, 19.831], [-2.069, -11.391, 19.831], [-0.505, -6.878, 19.831], [-1.027, -4.17, 19.831], [0.016, -9.586, 19.831], [-4.675, -10.489, 19.831], [-5.196, -7.781, 19.831], [-4.154, -13.197, 19.831], [-1.548, -9.887, 22.056], [-2.069, -7.179, 22.056], [-2.59, -4.471, 22.056], [0.537, -8.081, 22.056], [0.016, -5.373, 22.056], [-0.506, -2.665, 22.056], [-3.632, -11.692, 22.056], [-4.154, -8.984, 22.056], [-4.675, -6.276, 22.056]]}, "structure_relaxed_by_DFT": {"cell_angstrom": [[-6.254, -5.416, 0.0], [1.563, -8.124, 0.0], [0.0, 0.0, 27.556]], "elements": ["Nb", "Nb", "Nb", "Nb", "Nb", "Nb", "Nb", "C", "C", "C", "C", "C", "C", "C", "Nb", "Nb", "Nb", "Nb", "Nb", "Nb", "Nb", "Nb", "Nb", "Nb", "Nb", "Nb", "Nb", "Nb", "C", "C", "C", "C", "C", "C", "C", "Nb", "Nb", "Nb", "Nb", "Nb", "Nb", "Nb", "Re", "Re", "Re", "Re", "Re", "Re", "Re", "Re", "Re", "Re", "Re", "Re", "Re", "Re", "Re", "Re", "Re", "Re", "Re", "Re", "Re", "Re", "Re", "Re", "Re", "Re", "Re", "Re", "Re", "Re", "Re", "Re", "Re", "Re", "Re", "Re"], "positions_angstrom": [[-1.564, -9.929, 5.5], [-3.127, -7.221, 5.5], [-0.0, -7.221, 5.5], [-1.564, -4.513, 5.5], [-4.69, -9.929, 5.5], [-0.0, -1.805, 5.5], [-4.69, -4.513, 5.5], [-3.127, -10.832, 6.696], [-4.69, -8.124, 6.696], [-1.563, -8.124, 6.696], [-3.127, -5.416, 6.696], [0.0, -5.416, 6.696], [-1.563, -2.708, 6.696], [-4.69, -13.54, 6.696], [-3.127, -9.027, 7.938], [-4.69, -6.319, 7.938], [-1.564, -6.319, 7.938], [-3.127, -3.611, 7.938], [0.0, -3.611, 7.938], [0.0, -9.027, 7.938], [-4.69, -11.735, 7.938], [-1.56, -9.923, 10.478], [-3.115, -7.221, 10.438], [-0.013, -7.21, 10.453], [-1.548, -4.496, 10.452], [-4.684, -9.939, 10.451], [-0.006, -1.803, 10.439], [-4.687, -4.498, 10.438], [-3.09, -10.851, 11.696], [-4.694, -8.111, 11.632], [-1.598, -8.134, 11.698], [-3.126, -5.419, 11.632], [0.002, -5.408, 11.684], [-1.557, -2.66, 11.701], [-6.241, -5.406, 11.635], [-3.235, -9.072, 12.948], [-4.685, -6.311, 12.877], [-1.579, -6.314, 12.938], [-3.026, -3.679, 12.952], [0.011, -3.585, 12.934], [0.017, -8.893, 12.952], [-4.678, -11.739, 12.935], [-2.431, -8.584, 15.382], [-3.135, -5.968, 15.292], [-2.248, -11.298, 15.389], [-0.382, -6.912, 15.294], [-1.115, -4.283, 15.294], [0.011, -9.795, 15.398], [-4.728, -10.382, 15.29], [-5.185, -7.788, 15.281], [-4.158, -13.229, 15.282], [-1.554, -9.895, 17.552], [-2.09, -7.146, 17.5], [-2.594, -4.448, 17.478], [0.501, -8.105, 17.477], [0.011, -5.384, 17.486], [-0.464, -2.686, 17.502], [-3.671, -11.741, 17.499], [-4.132, -9.014, 17.473], [-4.682, -6.288, 17.462], [-2.595, -8.693, 19.758], [-3.116, -5.985, 19.758], [-2.074, -11.401, 19.758], [-0.51, -6.888, 19.758], [-1.032, -4.18, 19.758], [0.011, -9.596, 19.758], [-4.68, -10.498, 19.758], [-5.201, -7.79, 19.758], [-4.158, -13.206, 19.758], [-1.553, -9.896, 21.983], [-2.074, -7.188, 21.983], [-2.595, -4.48, 21.983], [0.532, -8.091, 21.983], [0.011, -5.383, 21.983], [-0.51, -2.675, 21.983], [-3.637, -11.702, 21.983], [-4.158, -8.994, 21.983], [-4.68, -6.286, 21.983]]}, "run_times": ["search of a film's placings with PET-MAD (78 atoms): 51 s on 16 vCPUs (AMD EPYC).", "r²SCAN+rVV10 relaxation of a slab, 5 runs (36 to 78 atoms): 52 to 325 s each on 16 vCPUs (AMD EPYC, Intel Xeon)."]}